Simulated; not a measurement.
{"formula": "Cu2P2O7", "space_group": "C2/c", "property": "relaxed structure and formation energy", "method": {"name": "r²SCAN", "program": "dft", "known_error": "On oxides and halides in our tests, it missed measured formation enthalpies by 0.07 eV per atom and volumes by 1% on average. Its competing phases and elements may have used any of our builds. Put on one zero, their energies agreed within 0.13 meV per atom in nine of ten, but about one magnetic run in fifty ended in another state."}, "notes": ["A learned potential took the relaxation's first steps, and DFT finished it. No distortion of lower symmetry was looked for, except any that an order of spins or orbitals brings, so the crystal may be unstable against one.", "The hull is built from a list of measured and predicted phases of these elements, in the same method. Most of those were relaxed by a learned potential and then loosely by DFT, which in a few left the potential's cell as it was.", "In our tests the cohesive energies of 22 transition metals missed by 0.4 eV per atom on average, and a compound carries its elements' errors in proportion.", "A label such as O1 counts that element's sites, in the structure's order.", "The formation energy is relative to fcc Cu, black P (measured enthalpies usually start from red P or else from white P, which lies higher) and O₂ molecules.", "Its gap is called direct or indirect in the zone of the magnetic cell, which is twice as large as the crystal's primitive cell and folds its bands.", "r²SCAN can choose the wrong magnetic order, or give one to a crystal that really has none."], "caution": "Some of these results are doubtful; see the notes after them.", "values": {"formation_energy_eV_per_atom": -1.811, "energy_above_hull_meV_per_atom": 0, "cohesive_energy_eV_per_atom": 4.94, "band_gap_eV": 1.61, "gap_is_direct": false, "least_direct_gap_eV": 1.63, "density_g_per_cm3": 4.06, "volume_Å3_per_atom": 11.19, "magnetic_order": "antiferromagnetic", "kind_of_order_is_decided_in_this_method": true, "net_moment_μB_per_formula_unit": 0.0, "dimensions_of_bonding": 3, "is_polar": false, "nearest_neighbours_Å": {"P–O": 1.5, "Cu–O": 1.91}, "neighbours": {"Cu": "5 O (4 at 1.91 to 1.99 and 1 at 2.32 Å)", "P": "4 O at 1.50 to 1.59 Å", "O1": "2 P at 1.59 Å (151° apart)", "O2": "1 P at 1.55 Å and 2 Cu at 1.98 and 1.99 Å", "O3": "1 P at 1.50 Å and 1 Cu at 1.91 Å (P–O–Cu 146°)", "O4": "1 P at 1.52 Å and 2 Cu at 1.93 and 2.32 Å"}, "shortest_distances_of_other_pairs_Å": {"Cu–Cu": 3.06}, "lowest_mixture_of_other_formulas": [{"formula": "Cu3(PO4)2", "space_group": "P-1", "share_of_atoms": 0.591, "formation_energy_eV_per_atom": -1.667, "structure_is_from": "the Materials Project"}, {"formula": "CuP2O6", "space_group": "C2/c", "share_of_atoms": 0.409, "formation_energy_eV_per_atom": -1.973, "structure_is_from": "the Materials Project"}], "energy_above_that_mixture_meV_per_atom": -19}, "measured": ["Measured at an unlisted temperature: a = 6.895 Å, b = 8.113 Å, c = 9.164 Å and β = 109.62° (Effenberger, Acta Crystallographica C, 1990; COD 9007764). The relaxed volume is 1.9% larger. In the measured cell, the relaxed fractional coordinates put every atom within 0.12 Å of its measured place.", "The measured magnetic order is antiferromagnetic, down to 5 K, by electron spin resonance, on a powder (Janson et al., arXiv:1011.5393, 2010).", "The measured Néel temperature is about 27 K, by magnetic susceptibility, on a powder (Janson et al., arXiv:1011.5393, 2010).", "The measured Weiss temperature is −61 K, from the magnetic susceptibility, on a powder (Janson et al., arXiv:1011.5393, 2010).", "A real order can be non-collinear, or repeat over a longer distance than any of the few arrangements that are calculated.", "Measured: density 4.15 g/cm³.", "Measured: volume 10.97 Å³/atom (diffraction)."], "structure": {"cell": {"a": 7.034, "b": 8.111, "c": 9.225, "beta": 110.72}, "sites": [["Cu", "8f", 0.0244, 0.1867, 0.4915], ["P", "8f", 0.1925, 0.4887, 0.7067], ["O", "4e", 0, 0.5599, 0.25], ["O", "8f", 0.1277, 0.0009, 0.137], ["O", "8f", 0.164, 0.3509, 0.121], ["O", "8f", 0.2229, 0.3432, 0.6134]], "relaxed_in": "r²SCAN", "before_relaxation": {"source": "a measured one from the Crystallography Open Database", "space_group": "C2/c", "cell": {"a": 6.895, "b": 8.113, "c": 9.164, "beta": 109.62}, "sites": [["Cu", "8f", 0.0181, 0.1871, 0.4929], ["P", "8f", 0.1975, 0.4925, 0.7057], ["O", "4e", 0, 0.5466, 0.25], ["O", "8f", 0.1243, 0.0002, 0.1386], ["O", "8f", 0.1785, 0.3492, 0.1179], ["O", "8f", 0.2208, 0.3441, 0.6128]]}}, "notes_on_the_results": {"notes": ["Through its 5 O, Cu shares edges with 2 Cu, and corners with 5 P. Through its 4 O, P shares corners with 5 Cu and 1 P (P–O–P 151°).", "Another structure of this formula, in space group C2/m, lies 3 meV per atom above the crystal, which counts as a tie, and its volume is about 2% smaller.", "The relaxed crystal is itself among the listed phases, one from the Materials Project, and the Materials Project or the COD lists a sample in its space group.", "Without a U, the gap in r²SCAN of a compound with moments on an open d shell can be several times too narrow."]}, "run_times": {"relaxation_and_ground_state": ["The learned potential PET-MAD, first guess at the structure, which DFT may not use (22 atoms): 21 s on 4 vCPUs (AMD EPYC).", "r²SCAN single point, 2 runs (22 atoms): 12 s (72 k-points, light settings) and 18 s (45 k-points, spin-polarised) on 4 vCPUs (AMD EPYC).", "r²SCAN single point, 14 runs (spin-polarised): from 8 s (22 atoms, 72 k-points, light settings) to 35 s (44 atoms, 90 k-points) on 16 vCPUs (AMD EPYC), summing to 3.5 min.", "r²SCAN relaxation, 2 runs (spin-polarised, 7 steps): 24 s (22 atoms, 72 k-points) and 28 s (44 atoms, 24 k-points) on 16 vCPUs (AMD EPYC).", "r²SCAN single point with band energies, 2 runs (44 atoms, 90 k-points, spin-polarised): 39 s (bands at 26 k-points) and 64 s (bands at 74 k-points) on 16 vCPUs (AMD EPYC).", "Together these used 1.7 vCPU-hours."]}}